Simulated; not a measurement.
{"formula": "BaCu2SnS4", "space_group": "P3_121", "property": "Bader charges", "method": {"name": "r²SCAN, with Bader's analysis of the density", "program": "our DFT code", "known_error": "In our tests on over 100 crystals, our DFT code's and VASP's mean charges of an element differed by 0.01 e in the median, and by about 0.3 e at most, in perchlorates, where our DFT code's match a calculation with all the electrons."}, "notes": ["A Bader charge is not an oxidation state: in a salt it's usually smaller, and in an alloy it also counts how the atoms share the space.", "Our own script averages the atoms' charges, and gives any maximum of the density on a bond between two like atoms of a non-metal or metalloid to those atoms.", "The values leave out spin–orbit coupling.", "The remaining notes are on the crystal's structure and ground state.", "r²SCAN puts Cu's and Ag's filled d levels too high, so such a compound's gap is typically 0.6 to 1.1 eV too narrow, and can close."], "structure": {"cell": {"a": 6.389, "c": 15.718}, "sites": [["Ba", "3a", 0.4261, 0, "1/3"], ["Cu", "6c", 0.0635, 0.4321, 0.4214], ["Sn", "3b", 0.2945, 0, "5/6"], ["S", "6c", 0.0601, 0.5582, 0.0469], ["S", "6c", 0.1124, 0.7653, 0.502]], "relaxed_in": "r²SCAN", "starting_structure": "a calculated one from the Materials Project"}, "values": {"mean_charges_e": {"Ba": 1.51, "Cu": 0.51, "Sn": 1.52, "S": -1.01}, "mean_basin_volumes_Å3": {"Ba": 26.2, "Cu": 14.9, "Sn": 18.9, "S": 27.4}}, "ground_state": {"method": "r²SCAN", "program": "our DFT code", "energy_above_hull_meV_per_atom": 0, "magnetic_order": "none"}, "run_times": {"this_property": ["Our DFT code, r²SCAN single point with Bader charges (24 atoms, 72 k-points): 57 s on 4 vCPUs (AMD EPYC)."]}}